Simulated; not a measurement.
{"formula": "BaCa2Y6O12", "space_group": "P-6", "property": "band gap", "method": {"name": "HSE06, without phonons or spin–orbit coupling, but for the values that name the coupling", "program": "dft"}, "values": {"band_gap_eV": 4.59, "gap_type": "direct", "valence_top_at": "Γ", "conduction_bottom_at": "Γ", "least_direct_gap_eV": 4.59, "band_gap_with_spin_orbit_eV": 4.58}, "structure": {"cell": {"a": 10.207, "c": 3.379}, "sites": [["Ba", "1a", 0, 0, 0], ["Ca", "1c", "1/3", "2/3", 0], ["Ca", "1f", "2/3", "1/3", 0.5], ["Y", "3j", 0.0008, 0.3481, 0], ["Y", "3k", 0.3471, 0.3467, 0.5], ["O", "3j", 0.1125, 0.8051, 0], ["O", "3j", 0.5288, 0.3922, 0], ["O", "3k", 0.1315, 0.5261, 0.5], ["O", "3k", 0.2777, 0.0985, 0.5]], "relaxed_in": "r²SCAN", "starting_structure": "a calculated one from the Materials Project"}, "ground_state": {"method": "r²SCAN", "program": "dft", "energy_above_hull_meV_per_atom": 39, "band_gap_eV": 3.61, "magnetic_order": "none"}, "notes_on_the_results": {"notes": ["The gap with spin–orbit coupling is HSE06's, less the 0.01 eV that the coupling takes from the gap in r²SCAN on this structure."], "on_the_method": {"known_error": "In our tests on crystals other than halides to which it gave 4 to 6 eV, HSE06 missed 14 measured band gaps by 0.4 eV on average, nearly always too narrow, and 28 edges of absorption by as much, either way."}}, "run_times": {"this_property": ["HSE06 single point with band energies (21 atoms, 24 k-points, bands at 2 k-points): 27 s on 16 vCPUs (AMD EPYC).", "r²SCAN+SOC single point with band energies (21 atoms, 63 k-points, with a search for the band edges over many further k-points): 1.8 min on 16 vCPUs (AMD EPYC).", "Together these used 37 vCPU-minutes.", "Of these, the runs added for a study of the band edges with spin–orbit coupling (methods run: r²SCAN+SOC) used 29 vCPU-minutes.", "A calculation may also rest on runs that weren't added for it."]}}